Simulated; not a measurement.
{"material": "amorphous Si₆₃Y₃₇ oxynitride with 32% N", "family": "silicate glasses and oxynitrides", "design": {"base": "Si", "second": "Y", "second_percent": 37, "third": null, "third_percent": 0, "fourth": null, "fourth_percent": 0, "nitrogen": 32}, "nominal_atomic_percent": {"N": 19.52, "O": 41.49, "Si": 24.56, "Y": 14.43}, "method": "One cell of this glass, which learned potentials quenched from the melt and DFT then relaxed. One cell's values scatter about the glass's. Springs kept the hot anions from pairing. So fast a quench leaves more disorder than a real glass has, and the composition may really crystallise or unmix. VASP then calculated the cells in r²SCAN+rVV10 at one k-point, without spin. A cell counts as relaxed if no force is over 0.15 eV/Å. A learned potential proposes how the ions follow a strain or a field, and directions in which it slides are pinned. That can leave one cell's modulus a fifth too high. The moduli are Voigt's averages, an upper bound. Neighbours are counted within 1.32 times the cation's usual distance to its three nearest anions, and their means are over the cations. The mean bond length averages each kind of bond's median. The formation energy is from the elements' crystals and molecules, whose runs had their own cutoff and k-meshes, with no correction. The electrons' responses are plain r²SCAN's. The spectrum is of independent electrons on a finer mesh, with the empty bands raised by HSE06's shift. Tauc's line is fitted where α is 30,000 to 200,000 per cm, and no gap is given where it ends well below the cells' lowest transitions. The index is at 633 nm, from ε∞ in a finite field, with that spectrum's dispersion.", "check_against_measurements": {"summary": "Against measurements on dense films and bulk glasses of oxides and oxynitrides, this method's mean error, and its root-mean-square error in a change, were: density 1% low and 5% (45 cases); Young's modulus 18% low and 21% (29 cases); index 1% high and 3% (34 cases); dielectric constant κ 3% low and 37% (76 cases); Tauc gap 13% low and 23% (31 cases, and 1 with no value). Over amorphous materials of all sorts, they were 1% high and 2% for 50 bond lengths, and 1% high and 13% for 53 coordination numbers. No formation energy or thermal conductivity was compared.", "properties": {"density": {"bar": "met", "least_change_taken_as_resolved": "12%"}, "Young's modulus": {"bar": "missed, with an error in a change of 21% (23% among films), against a bar of 11% and 64% for predicting no change", "least_change_taken_as_resolved": "26%"}, "refractive index": {"bar": "missed, with an error in a change of 4.1% among films, against a bar of 3.5% and 19% for predicting no change", "least_change_taken_as_resolved": "7%"}, "dielectric constant κ": {"bar": "missed, with an error in a change of 37% (45% among films), against a bar of 15% and 90% for predicting no change", "least_change_taken_as_resolved": "45%"}, "Tauc gap": {"bar": "missed, with an error in a change of 23%, against a bar of 9% and 39% for predicting no change", "least_change_taken_as_resolved": "26%"}, "mean bond length": {"bar": "missed, with an error in a change of 2.7% among films, against a bar of 2% and 22% for predicting no change", "least_change_taken_as_resolved": "4%"}, "mean coordination number": {"bar": "missed, with an error in a change of 13% (15% among films), against a bar of 10% and 69% for predicting no change", "least_change_taken_as_resolved": "17%"}}}, "atoms_in_the_cell": {"N": 20, "O": 41, "Si": 25, "Y": 14}, "density_g_per_cm3": 3.718, "youngs_modulus_gpa": 128.422, "mean_coordination": 4.872, "mean_bond_length_angstrom": 1.993, "formation_energy_ev_per_atom": -2.662, "static_dielectric_constant": 10.366, "refractive_index": 1.862, "tauc_gap_ev": 5.031, "bulk_modulus_gpa": 81.925, "shear_modulus_gpa": 51.836, "electronic_dielectric_constant": 3.379, "hse06_gap_between_levels_at_gamma_ev": 4.684, "failures": [], "structure_from_the_learned_potential": {"cubic_cell_side_angstrom": 10.913, "positions_angstrom": {"N": [[6.364, 6.072, 6.829], [9.001, 10.119, 4.722], [10.464, 8.099, 9.628], [4.526, 4.953, 8.948], [4.146, 6.084, 0.753], [2.6, 7.888, 1.912], [7.36, 10.401, 0.751], [0.823, 1.294, 0.034], [4.729, 6.67, 3.201], [2.356, 3.88, 7.493], [6.912, 8.246, 5.533], [9.067, 7.05, 7.14], [10.527, 2.941, 8.882], [8.934, 2.065, 4.146], [9.882, 3.874, 2.777], [7.523, 8.441, 2.896], [6.136, 2.052, 1.244], [9.898, 4.383, 5.72], [1.341, 8.865, 7.583], [1.916, 10.666, 1.854]], "O": [[4.541, 0.152, 5.964], [2.619, 8.034, 5.342], [7.572, 7.91, 0.301], [4.737, 10.253, 9.134], [0.016, 5.605, 8.59], [4.284, 8.446, 7.375], [3.789, 2.503, 9.681], [9.817, 0.444, 9.12], [1.893, 4.342, 9.999], [6.784, 3.626, 8.201], [8.837, 1.716, 1.301], [7.167, 1.096, 5.924], [6.259, 10.374, 4.158], [10.676, 4.748, 0.197], [3.413, 9.859, 3.653], [3.6, 1.871, 1.983], [3.063, 5.46, 5.465], [7.527, 4.362, 4.227], [1.438, 1.163, 8.305], [2.53, 2.867, 5.098], [1.466, 0.305, 5.662], [5.232, 8.759, 1.353], [4.851, 3.789, 6.426], [8.534, 5.772, 1.366], [5.067, 4.015, 2.605], [7.443, 1.621, 10.002], [0.461, 6.729, 5.794], [9.668, 1.226, 6.528], [5.09, 7.608, 9.723], [0.804, 8.809, 3.569], [6.446, 5.469, 10.674], [8.624, 6.121, 9.596], [0.073, 1.257, 2.642], [10.244, 9.966, 1.143], [0.037, 6.378, 2.126], [2.526, 5.01, 2.458], [2.116, 7.216, 9.539], [9.19, 6.771, 4.409], [1.99, 9.838, 9.906], [5.195, 1.799, 4.01], [6.899, 8.573, 8.229]], "Si": [[4.114, 5.263, 2.361], [9.813, 6.823, 8.7], [4.247, 7.565, 1.802], [3.251, 3.971, 6.052], [9.856, 6.114, 5.787], [8.74, 0.813, 5.255], [2.185, 9.291, 2.72], [7.413, 1.143, 0.699], [7.811, 6.326, 0.029], [5.062, 2.378, 2.451], [5.268, 8.82, 8.636], [10.012, 5.098, 1.669], [9.011, 3.805, 4.386], [3.113, 3.831, 8.97], [1.199, 8.585, 9.239], [0.424, 0.289, 1.317], [0.231, 1.382, 9.406], [7.537, 9.313, 4.39], [0.258, 4.309, 9.569], [4.958, 6.094, 10.17], [5.781, 0.726, 5.096], [7.318, 7.458, 6.993], [6.856, 8.994, 1.434], [9.649, 2.18, 2.617], [5.751, 4.686, 7.476]], "Y": [[2.859, 10.52, 7.612], [3.018, 0.585, 0.04], [0.722, 2.435, 6.541], [2.615, 1.031, 3.834], [1.832, 6.527, 3.983], [8.492, 2.166, 8.147], [4.59, 8.775, 5.153], [6.86, 6.315, 4.208], [9.781, 8.26, 2.662], [8.974, 9.718, 10.185], [1.761, 6.235, 0.545], [2.397, 6.864, 7.209], [5.853, 3.152, 10.193], [0.335, 9.33, 5.726]]}}, "structure_relaxed_by_dft": {"cubic_cell_side_angstrom": 10.879, "positions_angstrom": {"N": [[6.34, 6.058, 6.821], [8.975, 10.066, 4.688], [10.442, 8.06, 9.641], [4.505, 4.935, 8.909], [4.119, 6.059, 0.745], [2.572, 7.858, 1.898], [7.334, 10.373, 0.742], [0.848, 1.321, 0.025], [4.706, 6.671, 3.183], [2.348, 3.885, 7.449], [6.879, 8.223, 5.526], [9.04, 7.036, 7.131], [10.484, 2.932, 8.837], [8.941, 2.041, 4.143], [9.873, 3.861, 2.788], [7.474, 8.403, 2.89], [6.167, 2.077, 1.269], [9.846, 4.349, 5.738], [1.302, 8.836, 7.568], [1.924, 10.619, 1.81]], "O": [[4.541, 0.156, 5.986], [2.576, 8.027, 5.327], [7.549, 7.883, 0.309], [4.718, 10.246, 9.14], [0.03, 5.594, 8.562], [4.264, 8.442, 7.359], [3.782, 2.482, 9.628], [9.797, 0.435, 9.096], [1.888, 4.317, 9.964], [6.758, 3.599, 8.174], [8.867, 1.689, 1.3], [7.162, 1.087, 5.918], [6.232, 10.352, 4.148], [10.636, 4.718, 0.2], [3.391, 9.845, 3.643], [3.621, 1.862, 1.958], [3.08, 5.461, 5.428], [7.493, 4.322, 4.222], [1.438, 1.17, 8.262], [2.512, 2.872, 5.053], [1.468, 0.308, 5.63], [5.197, 8.751, 1.332], [4.84, 3.764, 6.397], [8.484, 5.725, 1.375], [5.051, 4.013, 2.622], [7.446, 1.634, 9.981], [0.462, 6.674, 5.79], [9.658, 1.166, 6.518], [5.084, 7.587, 9.689], [0.789, 8.795, 3.543], [6.412, 5.446, 10.646], [8.601, 6.092, 9.578], [0.137, 1.263, 2.648], [10.212, 9.955, 1.126], [0.022, 6.373, 2.11], [2.503, 4.987, 2.458], [2.126, 7.189, 9.501], [9.157, 6.731, 4.4], [2.0, 9.807, 9.875], [5.189, 1.812, 4.019], [6.886, 8.578, 8.216]], "Si": [[4.094, 5.252, 2.363], [9.79, 6.806, 8.687], [4.218, 7.55, 1.784], [3.247, 3.966, 6.009], [9.814, 6.082, 5.786], [8.728, 0.783, 5.24], [2.174, 9.264, 2.701], [7.422, 1.148, 0.712], [7.777, 6.3, 0.036], [5.071, 2.377, 2.462], [5.251, 8.814, 8.62], [9.975, 5.081, 1.671], [8.981, 3.78, 4.39], [3.102, 3.814, 8.925], [1.195, 8.558, 9.222], [0.441, 0.302, 1.287], [0.237, 1.389, 9.371], [7.497, 9.278, 4.375], [0.252, 4.287, 9.534], [4.923, 6.075, 10.132], [5.76, 0.733, 5.101], [7.296, 7.445, 6.982], [6.823, 8.973, 1.433], [9.661, 2.169, 2.622], [5.729, 4.668, 7.456]], "Y": [[2.846, 10.493, 7.577], [3.067, 0.569, 0.022], [0.711, 2.425, 6.503], [2.542, 1.05, 3.767], [1.794, 6.506, 3.965], [8.451, 2.149, 8.094], [4.552, 8.746, 5.138], [6.825, 6.276, 4.197], [9.74, 8.267, 2.639], [8.928, 9.687, 10.126], [1.736, 6.205, 0.532], [2.366, 6.828, 7.186], [5.836, 3.136, 10.17], [0.326, 9.307, 5.703]]}}, "run_times": ["melt and quench on the learned potential PET-MAD-S 1.6 (with VASP's single points, to correct its pressure), 6 runs (100 atoms): 6,343 to 9,828 s each on 4 vCPUs (AMD EPYC).", "r²SCAN+rVV10 relaxation in VASP, 6 runs (100 atoms): 350 to 735 s each on 16 vCPUs (AMD EPYC, Intel Xeon).", "r²SCAN response to a field in VASP, 4 runs (100 atoms): 838 to 1,908 s each on 16 vCPUs (AMD EPYC, Intel Xeon).", "r²SCAN+rVV10 force constants in VASP, 4 runs (100 atoms): 609 to 741 s each on 16 vCPUs (AMD EPYC).", "r²SCAN+rVV10 elastic constants in VASP, 6 runs (100 atoms): 901 to 1,530 s each on 16 vCPUs (AMD EPYC, Intel Xeon).", "HSE06 levels in VASP, 4 runs (100 atoms): 186 to 265 s each on 16 vCPUs (AMD EPYC).", "r²SCAN optical spectrum in VASP, 4 runs (100 atoms): 461 to 823 s each on 16 vCPUs (AMD EPYC, Intel Xeon)."]}